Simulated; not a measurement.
{"material": "Cd(0001) on ZnAl₂O₄(001) (spinel structure)", "family": "metal films on oxides and halides", "design": {"metal": "Cd(0001)", "substrate": "ZnAl2O4(001)"}, "interface": "Cd(0001) on ZnAl₂O₄(001) (spinel structure)", "metal_structure": "hcp", "model": "A clean film on a clean face, at 0 K. It is strained to a common cell with at least six of its atoms to a layer, and never to a smaller one or a multiple of that, even where the two lattices match, so it usually meets the face at many different sites. The work of adhesion is the work to part them, or twice the metal's surface energy if that is less. The contact angle follows from it by the Young–Dupré equation.", "method": "r²SCAN+rVV10 with PAW at 450 eV, in the DFT code. The learned potential PET-MAD searched for the face's reconstruction and the film's placing, and DFT relaxed the lowest that it found, with the ceramic's lower half held and the film's outer layers rigid. There is no dipole correction. Each material's crystal and surface energy, and an insulator's band edges, were calculated once beforehand, and aren't among this design's timed runs.", "check_against_measurements": {"summary": "The work of adhesion was compared with published wetting, mostly read at second hand (Harding 1970, Ogino 1973, Li 1992, Gladkikh 2015, and others). Nearly all is of liquid drops, whose works were divided by 0.78, the median ratio of the liquids' measured tensions to the calculated surface energies. On 46 pairs, changes were 0.73 J/m² off, against 0.84 for predicting none, but changes of substrate alone were no better than predicting none, and Fe, Co and Ni on silica came out about 1 J/m² too low. So the least change is supported only for a change of metal. A single contact angle, fitted to all pairs, does better, at 0.60. Pairs that reacted in the laboratory were left out, though some are allowed here, such as Ti on MgO. The angle was not scored, and the height and the barrier are unchecked. Three pairs that were found later, on Y₂O₃ and BaTiO₃, were missed by 0.4 to 0.6 J/m², and leave those figures nearly as they are. Only 16 of the listed crystals were compared, so the rest are unchecked, as are films of Sb, Bi and compounds.", "properties": {"work of adhesion": {"bar": "missed, with an error in a change of 0.73 J/m² where at most 0.45 was allowed, and 73% of signs right where 80% were needed", "least_change_taken_as_resolved": "0.8 J/m²"}}, "failed": {"a work of adhesion's change between two substrates": "an error in a change of 0.68 J/m², against a bar of 0.45 and 0.60 for predicting no change"}}, "warnings": ["This face is polar, so half of its outermost plane was moved to the slab's other side. A real one may be compensated otherwise."], "work_of_adhesion_J_per_m2": 0.51, "work_to_part_J_per_m2": 0.51, "work_to_part_before_sides_relax_J_per_m2": 0.56, "work_to_part_by_PET_MAD_J_per_m2": 0.21, "given_back_as_sides_relax_J_per_m2": {"film": 0.02, "ceramic": 0.02}, "contact_angle_degrees": 84, "metal_surface_energy_J_per_m2": 0.46, "ceramic_surface_energy_mean_of_both_faces_J_per_m2": 1.85, "first_layer_above_highest_ceramic_atom_angstrom": 2.92, "first_layer_to_nearest_ceramic_atom": {"Cd–Zn": {"least_angstrom": 3.33, "mean_angstrom": 3.92, "film_atoms": 17, "film_atoms_near_the_least": 6, "near_means_within_angstrom": 0.35}, "Cd–O": {"least_angstrom": 2.69, "mean_angstrom": 3.28, "film_atoms": 17, "film_atoms_near_the_least": 4, "near_means_within_angstrom": 0.35}, "Cd–Al": {"least_angstrom": 3.43, "mean_angstrom": 3.72, "film_atoms": 17, "film_atoms_near_the_least": 11, "near_means_within_angstrom": 0.35}}, "in_the_top_angstrom_of_a_cell_of_the_bare_face": "8 O, 2 Zn and 4 Al", "area_angstrom2": 130.0, "film_principal_strains": [0.032, -0.0293], "angle_as_laid_between_film_shortest_in_plane_bond_and_face_shortest_repeat_degrees": 9.5, "k_mesh": [3, 2, 1], "electron_barrier_with_HSE06_edges_eV": 2.34, "ceramic_HSE06_gap_on_its_mesh_eV": 6.05, "barrier_range_over_the_middle_atoms_eV": 0.66, "barrier_definition": "The bulk's HSE06 conduction edge, lined up on the electrostatic potential at the slab's middle atoms, less the slab's r²SCAN+rVV10 Fermi level. The range is the span of those atoms' line-ups. That span is between single sites of a thin, relaxed slab, and isn't the mean's error. In 173 test designs the innermost atoms alone moved the mean by at most about 0.25 eV.", "bulk_HSE06_and_r2SCAN_edges_seconds_on_16_CPUs": 11, "structure_relaxed_by_PET_MAD": {"cell_angstrom": [[5.701, 5.701, 0.0], [-11.401, 11.401, 0.0], [0.0, 0.0, 29.069]], "elements": ["Zn", "Zn", "O", "O", "O", "O", "O", "O", "O", "O", "Al", "Al", "Al", "Al", "Al", "Al", "Al", "Al", "O", "O", "O", "O", "O", "O", "O", "O", "Zn", "Zn", "Zn", "Zn", "O", "O", "O", "O", "O", "O", "O", "O", "Al", "Al", "Al", "Al", "Al", "Al", "Al", "Al", "O", "O", "O", "O", "O", "O", "O", "O", "Zn", "Zn", "Zn", "Zn", "O", "O", "O", "O", "O", "O", "O", "O", "Al", "Al", "Al", "Al", "Al", "Al", "Al", "Al", "O", "O", "O", "O", "O", "O", "O", "O", "Zn", "Zn", "Zn", "Zn", "O", "O", "O", "O", "O", "O", "O", "O", "Al", "Al", "Al", "Al", "Al", "Al", "Al", "Al", "O", "O", "O", "O", "O", "O", "O", "O", "Zn", "Zn", "Cd", "Cd", "Cd", "Cd", "Cd", "Cd", "Cd", "Cd", "Cd", "Cd", "Cd", "Cd", "Cd", "Cd", "Cd", "Cd", "Cd", "Cd", "Cd", "Cd", "Cd", "Cd", "Cd", "Cd", "Cd", "Cd", "Cd", "Cd", "Cd", "Cd", "Cd", "Cd", "Cd", "Cd", "Cd", "Cd", "Cd", "Cd", "Cd", "Cd", "Cd", "Cd", "Cd", "Cd", "Cd", "Cd", "Cd", "Cd", "Cd", "Cd", "Cd", "Cd", "Cd", "Cd", "Cd", "Cd", "Cd", "Cd", "Cd", "Cd", "Cd", "Cd", "Cd", "Cd", "Cd", "Cd", "Cd", "Cd"], "positions_angstrom": [[-1.383, 1.423, 5.756], [-7.084, 7.123, 5.756], [-0.003, 11.272, 5.501], [-5.703, 16.973, 5.501], [0.003, 5.433, 5.569], [-5.698, 11.134, 5.569], [-0.006, 8.817, 5.57], [-5.706, 14.518, 5.57], [0.001, 2.979, 5.5], [-5.7, 8.68, 5.5], [-7.091, 15.646, 5.832], [-1.391, 9.946, 5.832], [-1.383, 4.301, 5.815], [-7.084, 10.002, 5.815], [1.389, 4.306, 5.831], [-4.312, 10.006, 5.831], [1.381, 9.949, 5.815], [-4.32, 15.65, 5.815], [2.937, 5.52, 5.778], [-2.764, 11.221, 5.778], [-2.939, 5.522, 5.758], [-8.64, 11.222, 5.758], [2.761, 3.028, 5.777], [-2.939, 8.729, 5.777], [-2.764, 3.028, 5.759], [-8.465, 8.729, 5.759], [1.392, 1.43, 5.75], [-4.309, 7.131, 5.75], [-0.0, 7.126, 6.504], [-5.701, 12.826, 6.504], [1.598, 4.288, 7.665], [-4.103, 9.989, 7.665], [-4.108, 4.261, 7.643], [-9.809, 9.962, 7.643], [4.101, 4.26, 7.666], [-1.6, 9.961, 7.666], [-1.594, 4.288, 7.643], [-7.295, 9.989, 7.643], [-8.533, 14.25, 7.783], [-2.833, 8.549, 7.783], [2.829, 8.551, 7.751], [-2.872, 14.252, 7.751], [2.831, 5.701, 7.784], [-2.869, 11.402, 7.784], [-2.83, 5.699, 7.75], [-8.531, 11.4, 7.75], [-1.552, 7.122, 7.805], [-7.253, 12.823, 7.805], [4.068, 7.128, 7.784], [-1.633, 12.829, 7.784], [-4.069, 7.121, 7.783], [-9.77, 12.822, 7.783], [1.55, 7.128, 7.806], [-4.15, 12.828, 7.806], [-0.0, 9.976, 8.729], [-5.701, 15.677, 8.729], [-0.0, 4.276, 8.729], [-5.701, 9.976, 8.729], [-2.848, 8.338, 9.687], [-8.547, 14.047, 9.688], [2.847, 8.422, 9.657], [-2.852, 14.127, 9.658], [-2.848, 5.823, 9.658], [-8.547, 11.531, 9.656], [2.847, 5.906, 9.689], [-2.853, 11.612, 9.688], [-9.974, 12.81, 9.656], [-4.277, 7.109, 9.66], [1.42, 7.139, 9.694], [-4.274, 12.845, 9.693], [-1.427, 7.106, 9.693], [-7.12, 12.814, 9.694], [-1.426, 1.442, 9.656], [-7.124, 7.141, 9.66], [-0.017, 2.679, 9.808], [-5.718, 8.377, 9.81], [0.016, 8.378, 9.826], [-5.677, 14.095, 9.84], [0.018, 0.171, 9.808], [-5.682, 5.872, 9.812], [-0.022, 5.857, 9.84], [-5.716, 11.575, 9.828], [2.854, 5.699, 11.725], [-2.837, 11.377, 11.722], [-2.865, 4.271, 10.897], [-8.532, 9.978, 10.892], [-1.253, 7.202, 11.709], [-6.952, 12.918, 11.705], [-1.251, 1.35, 11.681], [-6.95, 7.046, 11.699], [1.252, 1.503, 11.68], [-4.45, 7.205, 11.698], [1.251, 7.038, 11.704], [-4.449, 12.75, 11.711], [-5.659, 17.086, 11.637], [0.038, 11.371, 11.646], [-0.046, 5.674, 11.669], [-5.722, 11.362, 11.653], [0.021, 8.589, 11.651], [-5.65, 14.28, 11.669], [-0.037, 2.868, 11.636], [-5.736, 8.581, 11.643], [1.274, 4.262, 11.989], [-4.411, 9.978, 11.937], [1.177, 9.969, 11.923], [-4.498, 15.696, 11.942], [-1.286, 9.974, 11.939], [-6.966, 15.693, 11.993], [-1.195, 4.259, 11.942], [-6.875, 9.98, 11.914], [-2.861, 8.583, 11.718], [2.854, 2.863, 11.72], [-4.301, 21.261, 14.733], [-5.658, 18.54, 15.161], [-1.327, 21.55, 14.744], [-5.938, 23.612, 15.27], [-7.287, 20.967, 14.538], [-2.938, 23.959, 15.048], [-7.618, 25.966, 15.112], [-8.958, 23.306, 14.994], [-4.56, 26.34, 14.931], [-9.373, 28.281, 15.13], [-10.68, 25.609, 15.294], [-6.312, 28.629, 15.307], [-11.064, 30.62, 15.285], [-12.44, 27.905, 15.059], [-13.727, 25.233, 14.985], [-14.082, 30.254, 15.052], [-15.422, 27.548, 14.506], [-4.444, 22.867, 17.932], [-5.796, 20.204, 17.906], [-1.453, 23.199, 17.867], [-6.113, 25.233, 17.997], [-7.471, 22.528, 17.91], [-3.092, 25.562, 17.907], [-7.826, 27.559, 17.987], [-9.144, 24.88, 18.007], [-10.464, 22.199, 17.955], [-9.519, 29.908, 17.973], [-10.864, 27.233, 17.994], [-12.196, 24.544, 18.027], [-11.195, 32.27, 17.93], [-12.571, 29.559, 17.97], [-13.898, 26.88, 17.913], [-2.796, 20.528, 17.914], [-15.553, 29.23, 17.88], [-4.292, 21.25, 20.784], [-5.633, 18.568, 20.784], [-1.274, 21.586, 20.784], [-5.968, 23.598, 20.784], [-7.31, 20.915, 20.784], [-2.95, 23.933, 20.784], [-7.645, 25.945, 20.784], [-8.986, 23.262, 20.784], [-4.627, 26.28, 20.784], [-9.322, 28.292, 20.784], [-10.663, 25.61, 20.784], [-6.304, 28.628, 20.784], [-10.998, 30.64, 20.784], [-12.34, 27.957, 20.784], [-13.681, 25.274, 20.784], [-14.016, 30.304, 20.784], [-15.358, 27.622, 20.784], [-4.404, 22.927, 23.569], [-5.745, 20.244, 23.569], [-1.386, 23.262, 23.569], [-6.08, 25.274, 23.569], [-7.422, 22.592, 23.569], [-3.062, 25.61, 23.569], [-7.757, 27.622, 23.569], [-9.098, 24.939, 23.569], [-10.44, 22.256, 23.569], [-9.434, 29.969, 23.569], [-10.775, 27.286, 23.569], [-12.116, 24.604, 23.569], [-11.11, 32.316, 23.569], [-12.452, 29.634, 23.569], [-13.793, 26.951, 23.569], [-2.727, 20.58, 23.569], [-15.47, 29.298, 23.569]]}, "structure_relaxed_by_DFT": {"cell_angstrom": [[5.701, 5.701, 0.0], [-11.401, 11.401, 0.0], [0.0, 0.0, 29.069]], "elements": ["Zn", "Zn", "O", "O", "O", "O", "O", "O", "O", "O", "Al", "Al", "Al", "Al", "Al", "Al", "Al", "Al", "O", "O", "O", "O", "O", "O", "O", "O", "Zn", "Zn", "Zn", "Zn", "O", "O", "O", "O", "O", "O", "O", "O", "Al", "Al", "Al", "Al", "Al", "Al", "Al", "Al", "O", "O", "O", "O", "O", "O", "O", "O", "Zn", "Zn", "Zn", "Zn", "O", "O", "O", "O", "O", "O", "O", "O", "Al", "Al", "Al", "Al", "Al", "Al", "Al", "Al", "O", "O", "O", "O", "O", "O", "O", "O", "Zn", "Zn", "Zn", "Zn", "O", "O", "O", "O", "O", "O", "O", "O", "Al", "Al", "Al", "Al", "Al", "Al", "Al", "Al", "O", "O", "O", "O", "O", "O", "O", "O", "Zn", "Zn", "Cd", "Cd", "Cd", "Cd", "Cd", "Cd", "Cd", "Cd", "Cd", "Cd", "Cd", "Cd", "Cd", "Cd", "Cd", "Cd", "Cd", "Cd", "Cd", "Cd", "Cd", "Cd", "Cd", "Cd", "Cd", "Cd", "Cd", "Cd", "Cd", "Cd", "Cd", "Cd", "Cd", "Cd", "Cd", "Cd", "Cd", "Cd", "Cd", "Cd", "Cd", "Cd", "Cd", "Cd", "Cd", "Cd", "Cd", "Cd", "Cd", "Cd", "Cd", "Cd", "Cd", "Cd", "Cd", "Cd", "Cd", "Cd", "Cd", "Cd", "Cd", "Cd", "Cd", "Cd", "Cd", "Cd", "Cd", "Cd"], "positions_angstrom": [[-1.383, 1.423, 5.756], [-7.084, 7.123, 5.756], [-0.003, 11.272, 5.501], [-5.703, 16.973, 5.501], [0.003, 5.433, 5.569], [-5.698, 11.134, 5.569], [-0.006, 8.817, 5.57], [-5.706, 14.518, 5.57], [0.001, 2.979, 5.5], [-5.7, 8.68, 5.5], [-7.091, 15.646, 5.832], [-1.391, 9.946, 5.832], [-1.383, 4.301, 5.815], [-7.084, 10.002, 5.815], [1.389, 4.306, 5.831], [-4.312, 10.006, 5.831], [1.381, 9.949, 5.815], [-4.32, 15.65, 5.815], [2.937, 5.52, 5.778], [-2.764, 11.221, 5.778], [-2.939, 5.522, 5.758], [-8.64, 11.222, 5.758], [2.761, 3.028, 5.777], [-2.939, 8.729, 5.777], [-2.764, 3.028, 5.759], [-8.465, 8.729, 5.759], [1.392, 1.43, 5.75], [-4.309, 7.131, 5.75], [-0.0, 7.126, 6.504], [-5.701, 12.826, 6.504], [1.598, 4.288, 7.665], [-4.103, 9.989, 7.665], [-4.108, 4.261, 7.643], [-9.809, 9.962, 7.643], [4.101, 4.26, 7.666], [-1.6, 9.961, 7.666], [-1.594, 4.288, 7.643], [-7.295, 9.989, 7.643], [-8.533, 14.25, 7.783], [-2.833, 8.549, 7.783], [2.829, 8.551, 7.751], [-2.872, 14.252, 7.751], [2.831, 5.701, 7.784], [-2.869, 11.402, 7.784], [-2.83, 5.699, 7.75], [-8.531, 11.4, 7.75], [-1.552, 7.122, 7.805], [-7.253, 12.823, 7.805], [4.068, 7.128, 7.784], [-1.633, 12.829, 7.784], [-4.069, 7.121, 7.783], [-9.77, 12.822, 7.783], [1.55, 7.128, 7.806], [-4.15, 12.828, 7.806], [0.0, 9.976, 8.729], [-5.701, 15.677, 8.729], [0.0, 4.276, 8.729], [-5.701, 9.976, 8.729], [-2.849, 8.342, 9.671], [-8.548, 14.05, 9.676], [2.846, 8.419, 9.642], [-2.854, 14.124, 9.641], [-2.849, 5.825, 9.642], [-8.548, 11.533, 9.641], [2.847, 5.902, 9.676], [-2.854, 11.608, 9.672], [-9.972, 12.816, 9.671], [-4.275, 7.113, 9.675], [1.422, 7.134, 9.706], [-4.274, 12.841, 9.705], [-1.429, 7.11, 9.705], [-7.124, 12.818, 9.706], [-1.429, 1.436, 9.673], [-7.129, 7.136, 9.676], [-0.021, 2.678, 9.795], [-5.722, 8.375, 9.791], [0.017, 8.375, 9.812], [-5.678, 14.091, 9.824], [0.02, 0.174, 9.793], [-5.68, 5.874, 9.793], [-0.024, 5.86, 9.824], [-5.719, 11.577, 9.812], [2.85, 5.694, 11.757], [-2.842, 11.373, 11.749], [-2.863, 4.272, 10.9], [-8.536, 9.978, 10.898], [-1.257, 7.2, 11.672], [-6.951, 12.917, 11.674], [-1.251, 1.346, 11.651], [-6.953, 7.044, 11.659], [1.252, 1.505, 11.653], [-4.45, 7.205, 11.659], [1.25, 7.037, 11.674], [-4.446, 12.749, 11.674], [-5.662, 17.081, 11.627], [0.032, 11.367, 11.63], [-0.044, 5.669, 11.656], [-5.721, 11.36, 11.641], [0.018, 8.589, 11.641], [-5.654, 14.285, 11.656], [-0.036, 2.87, 11.629], [-5.733, 8.585, 11.627], [1.273, 4.265, 11.949], [-4.414, 9.976, 11.907], [1.169, 9.97, 11.882], [-4.512, 15.693, 11.893], [-1.286, 9.973, 11.909], [-6.971, 15.69, 11.951], [-1.186, 4.259, 11.901], [-6.868, 9.978, 11.875], [-2.862, 8.577, 11.749], [2.853, 2.852, 11.761], [-4.296, 21.262, 14.658], [-5.651, 18.56, 14.972], [-1.299, 21.556, 14.671], [-5.951, 23.624, 15.037], [-7.3, 20.951, 14.524], [-2.943, 23.957, 14.914], [-7.619, 25.967, 14.942], [-8.959, 23.294, 14.869], [-4.572, 26.34, 14.834], [-9.367, 28.265, 14.972], [-10.672, 25.589, 15.069], [-6.316, 28.636, 15.084], [-11.045, 30.602, 15.042], [-12.41, 27.895, 14.918], [-13.727, 25.238, 14.878], [-14.059, 30.266, 14.935], [-15.392, 27.574, 14.558], [-4.46, 22.87, 17.681], [-5.806, 20.206, 17.687], [-1.452, 23.214, 17.662], [-6.133, 25.234, 17.725], [-7.478, 22.533, 17.668], [-3.114, 25.565, 17.675], [-7.822, 27.579, 17.717], [-9.152, 24.889, 17.729], [-10.481, 22.211, 17.713], [-9.509, 29.936, 17.71], [-10.848, 27.252, 17.72], [-12.194, 24.568, 17.74], [-11.182, 32.29, 17.687], [-12.54, 29.593, 17.698], [-13.877, 26.914, 17.685], [-2.792, 20.545, 17.683], [-15.544, 29.25, 17.668], [-4.312, 21.242, 20.372], [-5.653, 18.559, 20.372], [-1.294, 21.577, 20.372], [-5.988, 23.589, 20.372], [-7.33, 20.906, 20.372], [-2.97, 23.924, 20.372], [-7.665, 25.936, 20.372], [-9.006, 23.254, 20.372], [-4.647, 26.272, 20.372], [-9.342, 28.284, 20.372], [-10.683, 25.601, 20.372], [-6.324, 28.619, 20.372], [-11.018, 30.631, 20.372], [-12.36, 27.948, 20.372], [-13.701, 25.266, 20.372], [-14.036, 30.296, 20.372], [-15.378, 27.613, 20.372], [-4.423, 22.918, 23.158], [-5.765, 20.236, 23.158], [-1.405, 23.254, 23.158], [-6.1, 25.266, 23.158], [-7.441, 22.583, 23.158], [-3.082, 25.601, 23.158], [-7.777, 27.613, 23.158], [-9.118, 24.93, 23.158], [-10.459, 22.248, 23.158], [-9.453, 29.96, 23.158], [-10.795, 27.278, 23.158], [-12.136, 24.595, 23.158], [-11.13, 32.308, 23.158], [-12.471, 29.625, 23.158], [-13.813, 26.942, 23.158], [-2.747, 20.571, 23.158], [-15.489, 29.29, 23.158]]}, "run_times": ["search of a film's placings with PET-MAD (180 atoms): 113 s on 16 vCPUs (AMD EPYC).", "r²SCAN+rVV10 relaxation of a slab, 5 runs (68 to 180 atoms): 81 to 817 s each on 16 vCPUs (AMD EPYC, Intel Xeon).", "r²SCAN+rVV10 levels of a slab (180 atoms): 153 s on 16 vCPUs (AMD EPYC)."]}